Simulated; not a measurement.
{"formula": "In8Bi", "space_group": "I4/mmm", "property": "Bader charges", "method": {"name": "r²SCAN, with Bader's analysis of the density", "program": "our DFT code", "known_error": "In our tests on over 100 crystals, our DFT code's and VASP's mean charges of an element differed by 0.01 e in the median, and by about 0.3 e at most, in perchlorates, where our DFT code's match a calculation with all the electrons."}, "notes": ["A Bader charge is not an oxidation state: in a salt it's usually smaller, and in an alloy it also counts how the atoms share the space.", "Our own script averages the atoms' charges, and gives any maximum of the density on a bond between two like atoms of a non-metal or metalloid to those atoms.", "Electrons between the atoms, as in an electride, count as an atom's unless the density has a maximum there.", "The values leave out spin–orbit coupling."], "values": {"mean_charges_e": {"In": 0.03, "Bi": -0.24}, "mean_basin_volumes_Å3": {"In": 26.8, "Bi": 31.6}}, "structure": {"cell": {"a": 12.1, "c": 3.366}, "sites": [["In", "8h", 0.3317, 0.3317, 0], ["In", "8i", 0.3337, 0, 0], ["Bi", "2a", 0, 0, 0]], "relaxed_in": "r²SCAN", "starting_structure": "a calculated one from the Alexandria database"}, "ground_state": {"method": "r²SCAN", "program": "our DFT code", "energy_above_hull_meV_per_atom": 73, "magnetic_order": "none"}, "notes_on_the_results": {"notes": ["The remaining notes are on the crystal's structure and ground state.", "Another structure of this formula, one from Alexandria in space group I4/mmm too but with its atoms arranged differently, lies 14 meV per atom below the crystal."]}, "run_times": {"this_property": ["Our DFT code, r²SCAN single point with Bader charges (9 atoms, 375 k-points): 10 s on 4 vCPUs (AMD EPYC)."]}}